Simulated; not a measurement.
{"formula": "Ba2ZnGe", "space_group": "P2_1/m", "property": "plasma frequency and Fermi velocity", "method": {"name": "r²SCAN", "program": "The DFT code and BoltzTraP2 26.3.1", "known_error": "In our tests on 28 metals, its plasma frequencies missed the measured ones by 13% in the median and were mostly too high, most of all in the magnets Fe and FeSn, at 1.7 and 2.6 times the measured."}, "notes": ["BoltzTraP2 interpolated the bands from 4230 irreducible k-points. The sums over the Fermi surface are at 300 K, without spin–orbit coupling. The plasma frequency is Drude's, unscreened. All electrons are taken to have one mean free path λ, which isn't calculated. Correlations that make electrons heavier are left out."], "caution": "Some of these results are doubtful; see the notes after them.", "values": {"plasma_frequency_eV": 0.86, "rms_fermi_velocity_1e5_m_per_s": 2.14, "resistivity_times_mean_free_path_1e-16_ohm_m2": 157, "lowest_plasma_frequency_eV": 0.7, "highest_plasma_frequency_eV": 1.08, "resistivity_times_mean_free_path_along_best_axis_1e-16_ohm_m2": 113, "resistivity_times_mean_free_path_along_worst_axis_1e-16_ohm_m2": 212}, "structure": {"cell": {"a": 6.984, "b": 4.553, "c": 9.301, "beta": 109.77}, "sites": [["Ba", "2e", 0.2131, 0.25, 0.4241], ["Ba", "2e", 0.2262, 0.25, 0.9338], ["Zn", "2e", 0.6021, 0.25, 0.7732], ["Ge", "2e", 0.6272, 0.25, 0.2847]], "relaxed_in": "r²SCAN", "starting_structure": "a calculated one from the Alexandria database"}, "ground_state": {"method": "r²SCAN", "program": "dft", "energy_above_hull_meV_per_atom": 72, "magnetic_order": "none"}, "notes_on_the_results": {"notes": ["The plasma frequency is 1.08 eV at 8° from the normal to the ab plane, 0.77 at 8° from a and 0.70 along b, with a root mean square of 0.86. On their own k-mesh, these sums have 0.22 states per eV and atom at the Fermi level.", "The resistivity times λ is 113 × 10⁻¹⁶ Ω m² at 8° from the normal to the ab plane, 181 at 8° from a and 212 along b, with a harmonic mean of 157.", "In this method it has few carriers, whose number rests on a slight overlap of the bands, so these figures are only rough."]}, "run_times": {"this_property": ["r²SCAN single point with band energies, 10 runs (8 atoms, 168 k-points): from 7 s (bands at 80 k-points) to 52 s (bands at 2,115 k-points) on 16 vCPUs (AMD EPYC), summing to 3.8 min.", "BoltzTraP2, band interpolation and Boltzmann transport, 4 runs (8 atoms): from 2 s (5 bands, 80 irreducible k-points) to 9 s (6 bands, 1,510 irreducible k-points) on 4 vCPUs, summing to 16 s.", "BoltzTraP2, band interpolation and Boltzmann transport (8 atoms, 6 bands, 4,230 irreducible k-points): 71 s on 32 vCPUs (AMD EPYC).", "Together these used 1.7 vCPU-hours."]}}